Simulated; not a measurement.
{"formula": "MoMnP", "space_group": "P-62m", "property": "Bader charges", "method": {"name": "r²SCAN, with Bader's analysis of the density", "program": "our DFT code", "known_error": "In our tests on over 100 crystals, our DFT code's and VASP's mean charges of an element differed by 0.01 e in the median, and by about 0.3 e at most, in perchlorates, where our DFT code's match a calculation with all the electrons."}, "notes": ["A Bader charge is not an oxidation state: in a salt it's usually smaller, and in an alloy it also counts how the atoms share the space.", "Our own script averages the atoms' charges, and gives any maximum of the density on a bond between two like atoms of a non-metal or metalloid to those atoms.", "Electrons between the atoms, as in an electride, count as an atom's unless the density has a maximum there.", "The remaining notes are on the crystal's structure and ground state.", "r²SCAN can give a metal moments that are too large, or that the real one lacks, and can choose the wrong order."], "caution": "The crystal's structure or ground state is in some doubt; see the notes after the results.", "structure": {"cell": {"a": 6.039, "c": 3.64}, "sites": [["Mo", "3f", 0.4093, 0, 0], ["Mn", "3g", 0.7515, 0, 0.5], ["P", "1a", 0, 0, 0], ["P", "2d", "1/3", "2/3", 0.5]], "relaxed_in": "r²SCAN", "starting_structure": "a calculated one from the Alexandria database"}, "values": {"mean_charges_e": {"Mo": 0.7, "Mn": 0.49, "P": -1.2}, "mean_basin_volumes_Å3": {"Mo": 13.8, "Mn": 9.8, "P": 14.7}}, "ground_state": {"method": "r²SCAN", "program": "our DFT code", "energy_above_hull_meV_per_atom": 21, "magnetic_order": "antiferromagnetic"}, "notes_on_the_results": {"notes": ["The remaining notes are on the crystal's structure and ground state.", "Another structure of this formula, one built by analogy with a form of MoFeP, in space group Pnma, lies 12 meV per atom below the crystal.", "A non-collinear magnetic order, of which none was calculated, is likely to be lower.", "In its magnetic order, a distortion strains the crystal by up to 0.4% and shifts atoms by up to 0.02 Å, which is averaged out in the structure that is given."]}, "run_times": {"this_property": ["Our DFT code, r²SCAN single point with Bader charges (18 atoms, 392 k-points, spin-polarised): 98 s on 16 vCPUs (AMD EPYC)."]}}